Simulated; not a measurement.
{"formula": "ZnAlAsSe", "space_group": "R3m", "property": "surface energy and band edges", "of": {"face": "(1 0 -1 1)", "terminations": ["Se, with Al at 0.43 Å beneath it as cut", "Zn, with As at 0.42 Å beneath it as cut"]}, "method": {"name": "r²SCAN on a slab", "program": "dft"}, "notes": ["The cut breaks 7.5 Zn–Se (2.49 Å) and 3.8 Al–As (2.44 Å) bonds per nm², for the two new faces together.", "The slab's two sides differ, so its energy and stress are their means, and any pair of numbers is in the order of the terminations.", "The slab is bare and stoichiometric. A learned potential (PET-OMat) chose its cut.", "The remaining notes are on the crystal's structure and ground state.", "The gap in r²SCAN is typically 20 to 30% too narrow, by our tests."], "caution": "Some of these results are doubtful; see the notes after them.", "values": {"mean_surface_energy_J_per_m2": null, "ionisation_energy_eV": null, "electron_affinity_eV": null}, "structure": {"cell": {"a": 4.011, "c": 19.629}, "sites": [["Zn", "3a", 0, 0, 0], ["Al", "3a", 0, 0, 0.496], ["As", "3a", 0, 0, 0.1234], ["Se", "3a", 0, 0, 0.6205]], "relaxed_in": "r²SCAN", "starting_structure": "a calculated one, made by putting other elements into a structure from the Materials Project or the Crystallography Open Database and relaxing it with the learned potential PET-OMat", "slab": {"atoms": 28, "thickness_A": 23.9, "surface_cell": {"a": 4.01, "b": 6.94, "gamma": 106.8}}}, "ground_state": {"method": "r²SCAN", "program": "dft", "energy_above_hull_meV_per_atom": 1, "magnetic_order": "none"}, "notes_on_the_results": {"notes": ["As cut, the slab has an electric field inside, from a polar cut or from charge that passes between its sides, and it wasn't relaxed. Another termination of this face needn't have one. Such a field tilts a slab's levels, and makes its energy depend on its thickness. So its figures are unreliable, and none is given as a value."], "on_the_method": {"known_error": "None applies, since it gives no value."}}, "run_times": {"this_property": ["The learned potential PET-OMat, first guess at the structure, which DFT may not use (4 atoms): 8 s on 4 vCPUs (AMD EPYC).", "The learned potential PET-OMat, screening and relaxations of candidate slabs, 5 runs (at most 128 atoms): from 31 s (1 face) to 2.1 min (12 faces) on 16 vCPUs, summing to 4.8 min.", "r²SCAN relaxation in a fixed cell, 2 runs (9 k-points, cell with vacuum): 25 s (28 atoms, 4 steps) and 34 s (40 atoms, 5 steps) on 16 vCPUs (AMD EPYC).", "r²SCAN single point, 10 runs: from 4 s (4 atoms, 108 k-points) to 98 s (4 atoms, 2,450 k-points) on 4 vCPUs (AMD EPYC), summing to 4.5 min.", "r²SCAN single point, 10 runs: from 22 s (40 atoms, 9 k-points, cell with vacuum) to 3.9 min (56 atoms, 49 k-points, cell with vacuum) on 16 vCPUs (AMD EPYC), summing to 15 min.", "r²SCAN single point with band energies (40 atoms, 9 k-points, bands at 20 k-points, cell with vacuum): 52 s on 16 vCPUs (AMD EPYC).", "r²SCAN single point with band energies (4 atoms, 108 k-points, bands at 1 k-point): 3 s on 4 vCPUs (AMD EPYC).", "HSE06 single point (4 atoms, 108 k-points): 9 s on 16 vCPUs (AMD EPYC).", "HSE06 single point (28 atoms, 4 k-points, cell with vacuum): 4.2 min on 16 vCPUs (AMD EPYC).", "Together these used 7.2 vCPU-hours.", "These runs were for 6 cuts of its faces together."]}}